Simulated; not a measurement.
{"material": "amorphous SiTe", "nominal_atomic_percent": {"Si": 50.0, "Te": 50.0}, "how_its_cells_were_made": "A learned potential (a NEP) cooled 6 melts of about 100 atoms (starting temperature 1200 K) at 0.7 K/ps, under 0.3 GPa, and another, PET-MAD, annealed them. VASP, in r²SCAN+rVV10 without spin, then relaxed each glass's atoms and volume at 0 K. The melts were cooled under a load, which was chosen to bring six trial glasses near their measured densities. So fast a quench leaves more disorder than a real glass has, and the composition may really crystallise or unmix.", "cell": "Number 6 of 6. One cell's values scatter about the glass's.", "atoms_in_the_cell": {"Si": 50, "Te": 50}, "structure": {"method": "A learned potential's quench, last relaxed in r²SCAN+rVV10 by our DFT code.", "cubic_cell_side_angstrom": 14.596, "positions_angstrom": {"Si": [[8.75, 10.0, 11.86], [6.67, 2.89, 1.86], [5.65, 13.85, 1.29], [2.05, 9.58, 6.08], [7.44, 10.05, 2.16], [0.27, 4.79, 11.32], [7.73, 7.96, 11.25], [6.2, 2.8, 8.27], [9.43, 9.02, 1.46], [13.27, 10.23, 1.34], [11.22, 4.53, 5.32], [8.88, 0.01, 8.76], [8.56, 6.94, 4.1], [0.13, 7.98, 8.98], [12.25, 12.14, 10.83], [10.25, 3.67, 3.36], [10.57, 10.51, 10.4], [12.6, 6.09, 13.61], [8.21, 1.9, 7.4], [0.94, 11.11, 3.17], [10.28, 5.08, 1.51], [4.42, 13.25, 7.05], [8.72, 6.8, 1.76], [13.18, 8.07, 12.4], [2.6, 10.04, 8.38], [0.62, 1.16, 11.88], [12.84, 1.54, 11.71], [1.15, 13.76, 10.64], [8.06, 3.07, 3.77], [7.89, 12.38, 8.39], [14.57, 11.74, 11.04], [11.52, 8.33, 10.64], [1.22, 6.45, 7.51], [0.42, 10.32, 9.2], [13.56, 3.74, 2.08], [6.68, 6.76, 0.58], [13.49, 3.73, 5.49], [14.14, 2.95, 0.01], [3.14, 11.75, 3.44], [0.48, 7.19, 11.12], [0.04, 4.95, 13.58], [3.81, 0.67, 8.03], [4.04, 11.84, 8.92], [13.2, 10.17, 13.61], [5.51, 4.92, 1.53], [3.64, 8.19, 9.47], [11.94, 2.18, 2.87], [6.23, 11.28, 9.71], [11.61, 14.42, 10.56], [12.07, 2.15, 13.89]], "Te": [[6.66, 12.42, 6.2], [7.73, 9.26, 4.64], [1.31, 14.5, 8.22], [0.11, 11.08, 5.49], [6.24, 8.69, 9.13], [11.32, 0.13, 8.07], [6.74, 4.88, 9.4], [11.47, 12.01, 13.42], [7.09, 5.04, 5.25], [5.57, 0.3, 13.64], [1.95, 6.02, 0.24], [4.09, 9.74, 4.55], [5.02, 1.19, 2.81], [9.85, 8.51, 13.66], [3.6, 5.98, 8.24], [3.71, 12.3, 1.06], [7.82, 12.56, 1.94], [1.06, 0.96, 14.38], [0.72, 4.15, 3.77], [6.75, 11.5, 12.22], [1.14, 7.34, 5.2], [13.93, 12.6, 1.97], [9.62, 6.59, 10.36], [5.52, 9.01, 0.93], [9.61, 10.54, 8.02], [8.01, 0.92, 5.09], [10.8, 7.03, 5.26], [11.39, 0.48, 1.08], [3.47, 12.87, 11.18], [7.73, 2.15, 14.27], [9.2, 0.26, 11.28], [4.22, 2.7, 6.62], [12.63, 6.19, 1.65], [13.2, 11.81, 8.23], [5.48, 0.95, 9.9], [12.56, 3.83, 10.62], [2.05, 3.05, 10.84], [6.39, 6.28, 12.7], [0.25, 4.05, 7.6], [12.37, 7.44, 8.44], [10.25, 4.07, 13.75], [2.87, 7.75, 11.85], [9.7, 4.04, 7.38], [4.7, 5.69, 3.82], [0.92, 11.12, 13.28], [3.82, 3.95, 14.53], [12.95, 1.27, 4.99], [3.09, 13.75, 4.95], [11.23, 10.1, 2.84], [0.78, 8.93, 1.95]]}}, "density": {"method": "The volume that VASP's r²SCAN+rVV10 gave after the learned potential's quench.", "known_error": "It was about 4% under the measured density in 32 chalcogenide glasses and films.", "g_per_cm3": 4.16}, "thermal_conductivity": {"method": "Calculated by the harmonic theory of Allen and Feldman, in r²SCAN+rVV10 without spin, by our plane-wave PAW DFT code. That relaxed the cell's atoms again at its volume, to 0.003 eV/Å, and found its force constants by perturbation theory, at 300 eV and Γ. They were interpolated to 4×4×4 wavevectors, with the long-ranged forces of the Born charges. A mode's diffusivity sums its couplings to the others by the heat flux, and we gave that sum's delta function a Gaussian's standard deviation of 0.48 meV, which is four spacings of the lower half of the modes. The modes have Bose–Einstein statistics, and the structure is frozen at every temperature. Anharmonicity, the long free paths of sound waves, any electrons' heat and a film's interfaces are left out.", "known_error": "It usually reads low, and it failed its check on changes. For about 35 chalcogenide glasses and films at room temperature, it gave a median of about 0.75 of the measured value, and 0.6 to 1.15 for eight in ten. Most bulk selenides read about 0.7, as did Ge₂Sb₂Te₅, the best-measured film, while one laboratory's films and two Te-rich glasses mostly read high. It followed the changes among bulk Ge–Ga–Se glasses, but among like tellurides it did worse than assuming none. Other temperatures are unchecked, and many such glasses soften or crystallise below 600 K.", "at_300_k_w_per_m_k": 0.153, "along_x_y_and_z_at_300_k_w_per_m_k": [0.161, 0.159, 0.137], "by_temperature_w_per_m_k": {"100 K": 0.129, "150 K": 0.141, "200 K": 0.147, "250 K": 0.15, "300 K": 0.153, "400 K": 0.155, "500 K": 0.156, "600 K": 0.157}}, "dielectric_response": {"method": "Perturbation theory in r²SCAN+rVV10 by our DFT code, on one shifted k-point, with the ions' part from the harmonic modes at Γ. One soft mode can dominate that part in a cell.", "known_error": "These weren't checked against measurements, and defect levels in a quenched cell's gap can inflate them. In 99 chalcogenide cells the electronic constant was a median 6% above that of a method in VASP, and the static one 9%. In this cell, the program warned that the k-points may be too few for this response.", "electronic_dielectric_constant": 11.4, "static_dielectric_constant": 15.1, "mean_born_charges_e": {"Si": 1.02, "Te": -1.02}}, "run_times": ["r²SCAN+rVV10 relaxation, perturbation theory with a field and Allen–Feldman sums in our DFT code (100 atoms): 755 s on 16 vCPUs (AMD EPYC)."]}